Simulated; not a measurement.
{"material": "SrHf₀.₂₅Sn₀.₇₅O₃/KTaO₃ on SrZrO₃(001)", "family": "junctions of perovskite oxides", "design": {"substrate": "SrZrO3", "face": "001", "first": "SrHf0.25Sn0.75O3", "second": "KTaO3"}, "junction": "SrHf₀.₂₅Sn₀.₇₅O₃/KTaO₃ on SrZrO₃(001)", "structure": "perovskite", "substrate": "SrZrO₃", "face": "(001)", "method": {"program": "dft", "version": "0.2.0 for most permittivities and relaxations of superlattices", "settings": "PAW at 520 eV. Each layer is relaxed in r²SCAN as a strained bulk crystal. Its band edges are those of a dielectric-dependent hybrid, which is PBE0 with its share of exact exchange set once to the inverse of the layer's electronic permittivity in r²SCAN. r²SCAN adds the shifts from a finer k-mesh and from spin–orbit coupling. The potentials at the atoms of an r²SCAN superlattice line up the two layers, whose middles are held while the interfaces relax, and the barriers are the mean of its two interfaces'."}, "check_against_measurements": {"summary": "The barrier for holes was compared with five measured junctions (Schafranek et al., 2011; Treske et al., 2015; Baniecki et al., 2017; Kim et al., 2019; Hoffmann et al., 2026), which are too few for a verdict. Two of the five are photoemission values that their authors think 0.3 and 0.4 eV too small, and two more junctions were left out since laboratories disagree. Its mean error was 0.58 eV in a value, more than the measured values' mean size of 0.34 eV, and 0.43 eV in a change between two junctions, which beats predicting no change (0.73 eV) only through one of the five. Two barriers calculated as 1.1 eV were measured as 0.16 and 0.30 eV, and one calculated as −0.54 eV as 0.15 eV. HSE06, which hadn't been chosen beforehand, did better on the same five, with 0.37 eV in a value and 0.16 eV in a change. The barrier for electrons did worse than predicting no change, with a mean error of 1.2 eV on six junctions, whose values were derived from valence offsets and gaps, or from tunnelling fits that their authors call underestimates (Kim et al., 2017 and 2019; Cho et al., 2021). Alloys and the gaps are unchecked.", "properties": {"barrier for holes": {"bar": "missed, with too few cases, an error in a change of 0.43 eV, against a bar of 0.35 and 0.73 for predicting no change, and an error in a value of 0.58 eV, against a bar of 0.17", "least_change_taken_as_resolved": "0.75 eV"}}, "failed": {"barrier for electrons": "an error in a change of 0.83 eV, against a bar of 0.13 and 0.27 for predicting no change"}}, "warnings": "An alloy is one small ordered cell, the interfaces are undoped, and the atoms don't vibrate. Whether a layer could be grown, or would relax its strain, separate or take another structure, is untested. Each bulk layer keeps a centre of inversion, so a ferroelectric is calculated unpolarised. The superlattice's free planes can polarise. In five junctions with a titanate, barring their moves in the plane changed the r²SCAN line-up by up to 0.05 eV. Relaxed in the DFT code's r²SCAN, eleven alloys' lattice constants lay from 0.1% below to 0.8% above the interpolated ones, so an alloy's strains can be out by that much. Two B cations in equal amounts are in rock-salt order, whose gap may be far from a random alloy's. The layers share an AO plane at one interface and a BO₂ plane at the other, and the barriers are the mean of the two. Those planes leave no charge even where the cations' valences differ, so any electron gas is left out.", "definitions": "The barrier for electrons is the second layer's conduction edge less the first's, and that for holes is the first's valence edge less the second's. Of the four methods, the last is the result, and the only one that the check against measurements speaks of. The substrate only sets the lattice in the plane. Strain is positive under tension, against a lattice that in an alloy is interpolated linearly between calculated ones.", "barriers_from_the_first_layer_into_the_second_eV": {"r²SCAN": {"electrons": -0.758, "holes": -0.2}, "HSE06": {"electrons": -0.667, "holes": -0.304}, "dielectric-dependent hybrid": {"electrons": -0.798, "holes": -0.618}, "that hybrid with spin–orbit coupling": {"electrons": -0.938, "holes": -0.615}}, "calculated_alignment": "straddling (type I)", "layers": [{"material": "SrHf₀.₂₅Sn₀.₇₅O₃", "is_an_ordered_model_of_an_alloy": true, "strains_along_the_cell_vectors_in_the_plane_percent": [1.31, 1.31], "principal_strains_in_the_plane_percent": [1.31, 1.31], "strain_along_the_growth_percent": -0.97, "mean_bonds_A": {"Hf–O": 2.08, "Sn–O": 2.072}, "mean_B_O_B_angles_degrees": {"in the plane": 160.2, "across the plane": 156.8}, "electronic_permittivity_r2scan": 3.97, "share_of_exact_exchange": 0.252, "orbitals_of_the_edges_r2scan": {"valence": {"O 2p": 0.993}, "conduction": {"O 2s": 0.233, "O 2p": 0.199, "Hf 6s": 0.031, "Sn 5s": 0.407, "Sr 4s": 0.008, "Sr 5s": 0.115}}, "gap_eV": {"r²SCAN": 3.368, "HSE06": 4.317, "dielectric-dependent hybrid": 5.073, "that hybrid with spin–orbit coupling": 5.079}, "structure_before_relaxing_A": {"symbols": ["O", "O", "O", "O", "O", "O", "O", "O", "O", "O", "O", "O", "Hf", "Sn", "Sn", "Sn", "Sr", "Sr", "Sr", "Sr"], "cell": [[5.812, 0.0, 0.0], [0.0, 5.812, 0.0], [0.0, 0.0, 8.051013]], "positions": [[1.3077, 1.5983, -0.201259], [4.2137, 1.3077, 0.201259], [1.5983, 4.5043, -0.201259], [4.5043, 4.2137, 0.201259], [0.290624, 0.0, 2.012753], [2.615376, 2.906, 2.012753], [1.3077, 1.5983, 4.226766], [4.2137, 1.3077, 3.824248], [1.5983, 4.5043, 4.226766], [4.5043, 4.2137, 3.824248], [-0.290624, 0.0, 6.03826], [3.196624, 2.906, 6.03826], [0.0, 0.0, 0.0], [2.906, 2.906, 0.0], [0.0, 0.0, 4.025507], [2.906, 2.906, 4.025507], [2.906, 0.0, 2.012753], [0.0, 2.906, 2.012753], [2.906, 0.0, 6.03826], [0.0, 2.906, 6.03826]]}, "structure_after_relaxing_A": {"symbols": ["O", "O", "O", "O", "O", "O", "O", "O", "O", "O", "O", "O", "Hf", "Sn", "Sn", "Sn", "Sr", "Sr", "Sr", "Sr"], "cell": [[5.812, 0.0, 0.0], [0.0, 5.812, 0.0], [-0.002153, 0.020373, 8.035508]], "positions": [[1.31364, 1.619648, 7.761481], [4.210146, 1.313674, 0.27966], [1.599701, 4.518699, 7.755848], [4.496207, 4.212725, 0.274027], [0.385502, 0.071088, 2.024158], [2.483866, 3.002665, 2.015243], [1.297724, 1.619562, 4.314038], [4.199305, 1.309271, 3.711586], [1.610542, 4.523101, 4.323922], [4.512123, 4.212811, 3.721471], [5.424345, -0.050715, 6.01135], [3.32598, 2.829707, 6.020265], [-0.0, 0.0, 0.0], [2.906, 2.906, 0.0], [-0.001077, 0.010186, 4.017754], [2.904923, 2.916186, 4.017754], [2.929028, -0.13734, 2.019122], [-0.038323, 2.778689, 2.021515], [2.880818, 0.157713, 6.016386], [0.03617, 3.053684, 6.013994]]}}, {"material": "KTaO₃", "is_an_ordered_model_of_an_alloy": false, "strains_along_the_cell_vectors_in_the_plane_percent": [2.99, 2.99], "principal_strains_in_the_plane_percent": [2.99, 2.99], "strain_along_the_growth_percent": -0.98, "mean_bonds_A": {"Ta–O": 2.028}, "mean_B_O_B_angles_degrees": {"in the plane": 180.0, "across the plane": 180.0}, "electronic_permittivity_r2scan": 5.01, "share_of_exact_exchange": 0.2, "orbitals_of_the_edges_r2scan": {"valence": {"O 2p": 1.0}, "conduction": {"Ta 5d": 1.0}}, "gap_eV": {"r²SCAN": 2.409, "HSE06": 3.346, "dielectric-dependent hybrid": 3.658, "that hybrid with spin–orbit coupling": 3.526}, "structure_before_relaxing_A": {"symbols": ["O", "O", "O", "O", "O", "O", "O", "O", "O", "O", "O", "O", "Ta", "Ta", "Ta", "Ta", "K", "K", "K", "K"], "cell": [[5.812, 0.0, 0.0], [0.0, 5.812, 0.0], [0.0, 0.0, 7.839955]], "positions": [[1.3077, 1.5983, -0.196009], [4.2137, 1.3077, 0.196009], [1.5983, 4.5043, -0.196009], [4.5043, 4.2137, 0.196009], [0.290585, 0.0, 1.959989], [2.615415, 2.906, 1.959989], [1.3077, 1.5983, 4.115986], [4.2137, 1.3077, 3.723969], [1.5983, 4.5043, 4.115986], [4.5043, 4.2137, 3.723969], [-0.290585, 0.0, 5.879966], [3.196585, 2.906, 5.879966], [0.0, 0.0, 0.0], [2.906, 2.906, 0.0], [0.0, 0.0, 3.919977], [2.906, 2.906, 3.919977], [2.906, 0.0, 1.959989], [0.0, 2.906, 1.959989], [2.906, 0.0, 5.879966], [0.0, 2.906, 5.879966]]}, "structure_after_relaxing_A": {"symbols": ["O", "O", "O", "O", "O", "O", "O", "O", "O", "O", "O", "O", "Ta", "Ta", "Ta", "Ta", "K", "K", "K", "K"], "cell": [[5.812, 0.0, 0.0], [0.0, 5.812, 0.0], [0.0, 0.0, 7.901485]], "positions": [[1.453119, 1.452881, 7.901651], [4.359119, 1.453119, -0.000166], [1.452881, 4.358881, 7.901651], [4.358881, 4.359119, -0.000166], [-0.00012, 7.9e-05, 1.975371], [2.90612, 2.906079, 1.975371], [1.453119, 1.452881, 3.950577], [4.359119, 1.453119, 3.950908], [1.452881, 4.358881, 3.950577], [4.358881, 4.359119, 3.950908], [5.81212, -7.9e-05, 5.926114], [2.90588, 2.905921, 5.926114], [-0.0, -0.0, -0.0], [2.906, 2.906, -0.0], [0.0, -0.0, 3.950743], [2.906, 2.906, 3.950743], [2.906164, 0.000229, 1.975371], [-0.000164, 2.906229, 1.975371], [2.905836, -0.000229, 5.926114], [0.000164, 2.905771, 5.926114]]}}], "superlattice": {"thicknesses_A": {"KTaO₃": 21.7, "SrHf₀.₂₅Sn₀.₇₅O₃": 26.1}, "atoms_held": [1, 3, 6, 8, 11, 14, 17, 20, 23, 26, 29, 31, 34, 36, 39, 42, 45, 48, 51, 53, 56, 59, 63, 66, 70, 73, 76, 79, 82, 85, 89, 92, 95, 98, 102, 105, 108, 111, 115, 118], "structure_before_relaxing_A": {"symbols": ["O", "O", "O", "O", "O", "O", "O", "O", "O", "O", "O", "O", "O", "O", "O", "O", "O", "O", "O", "O", "O", "O", "O", "O", "O", "O", "O", "O", "O", "O", "O", "O", "O", "Ta", "Ta", "Ta", "Ta", "Ta", "Ta", "Ta", "Ta", "Ta", "Ta", "Ta", "K", "K", "K", "K", "K", "K", "K", "K", "K", "K", "K", "O", "O", "O", "O", "O", "O", "O", "O", "O", "O", "O", "O", "O", "O", "O", "O", "O", "O", "O", "O", "O", "O", "O", "O", "O", "O", "O", "O", "O", "O", "O", "O", "O", "O", "O", "O", "O", "O", "O", "Hf", "Hf", "Hf", "Sn", "Sn", "Sn", "Sn", "Sn", "Sn", "Sn", "Sn", "Sn", "Sn", "Sr", "Sr", "Sr", "Sr", "Sr", "Sr", "Sr", "Sr", "Sr", "Sr", "Sr", "Sr", "Sr"], "cell": [[5.812, 0.0, 0.0], [0.0, 5.812, 0.0], [-0.006997, 0.066212, 47.844485]], "positions": [[1.453119, 1.452881, 0.000166], [1.453119, 1.452881, 7.901651], [1.453119, 1.452881, 15.803136], [4.359119, 1.453119, 7.901319], [4.359119, 1.453119, 15.802804], [1.452881, 4.358881, 0.000166], [1.452881, 4.358881, 7.901651], [1.452881, 4.358881, 15.803136], [4.358881, 4.359119, 7.901319], [4.358881, 4.359119, 15.802804], [-0.00012, 5.812079, 1.975371], [-0.00012, 5.812079, 9.876856], [-0.00012, 5.812079, 17.778341], [2.90612, 2.906079, 1.975371], [2.90612, 2.906079, 9.876856], [2.90612, 2.906079, 17.778341], [1.453119, 1.452881, 3.950577], [1.453119, 1.452881, 11.852062], [1.453119, 1.452881, 19.753547], [4.359119, 1.453119, 3.950908], [4.359119, 1.453119, 11.852393], [4.359119, 1.453119, 19.753878], [1.452881, 4.358881, 3.950577], [1.452881, 4.358881, 11.852062], [1.452881, 4.358881, 19.753547], [4.358881, 4.359119, 3.950908], [4.358881, 4.359119, 11.852393], [4.358881, 4.359119, 19.753878], [0.00012, 5.811921, 5.926114], [0.00012, 5.811921, 13.827599], [2.90588, 2.905921, 5.926114], [2.90588, 2.905921, 13.827599], [2.90588, 2.905921, 21.729084], [0.0, 0.0, -0.0], [0.0, 5.812, 7.901485], [0.0, 5.812, 15.80297], [2.906, 2.906, 7.901485], [2.906, 2.906, 15.80297], [0.0, 5.812, 3.950743], [0.0, 5.812, 11.852228], [0.0, 5.812, 19.753713], [2.906, 2.906, 3.950743], [2.906, 2.906, 11.852228], [2.906, 2.906, 19.753713], [2.906164, 5.812229, 1.975371], [2.906164, 5.812229, 9.876856], [2.906164, 5.812229, 17.778341], [-0.000164, 2.906229, 1.975371], [-0.000164, 2.906229, 9.876856], [-0.000164, 2.906229, 17.778341], [2.905836, 5.811771, 5.926114], [2.905836, 5.811771, 13.827599], [0.000164, 2.905771, 5.926114], [0.000164, 2.905771, 13.827599], [0.000164, 2.905771, 21.729084], [1.315255, 1.604368, 23.463934], [1.313102, 1.624741, 31.499442], [1.310949, 1.645114, 39.53495], [4.209608, 1.318767, 24.017621], [4.207455, 1.33914, 32.053129], [4.205302, 1.359513, 40.088637], [4.210146, 1.313674, 0.27966], [1.601316, 4.503419, 23.458301], [1.599163, 4.523792, 31.493809], [1.59701, 4.544165, 39.529317], [4.495669, 4.217818, 24.011988], [4.493516, 4.238191, 32.047496], [4.491363, 4.258564, 40.083004], [4.496207, 4.212725, 0.274027], [0.384964, 0.076181, 25.762119], [0.382811, 0.096554, 33.797627], [0.380658, 0.116927, 41.833135], [2.483328, 3.007758, 25.753204], [2.481175, 3.028131, 33.788712], [2.479022, 3.048504, 41.82422], [1.297186, 1.624655, 28.051999], [1.295033, 1.645028, 36.087507], [1.29288, 1.665401, 44.123015], [4.198767, 1.314364, 27.449547], [4.196614, 1.334737, 35.485055], [4.194461, 1.35511, 43.520563], [1.610004, 4.528194, 28.061883], [1.607851, 4.548567, 36.097391], [1.605698, 4.56894, 44.132899], [4.511585, 4.217904, 27.459432], [4.509432, 4.238277, 35.49494], [4.507279, 4.25865, 43.530448], [5.42596, 5.746005, 21.713803], [5.423807, 5.766378, 29.749311], [5.421654, 5.786751, 37.784819], [5.419501, 5.807124, 45.820327], [3.325442, 2.8348, 29.758226], [3.323289, 2.855173, 37.793734], [3.321136, 2.875546, 45.829242], [-0.000538, 5.817093, 23.737961], [-0.002691, 5.837466, 31.773469], [-0.004844, 5.857839, 39.808977], [2.905462, 2.911093, 23.737961], [2.903309, 2.931466, 31.773469], [2.901156, 2.951839, 39.808977], [2.906, 2.906, -0.0], [-0.001615, 5.827279, 27.755715], [-0.003768, 5.847652, 35.791223], [-0.005921, 5.868025, 43.826731], [2.904385, 2.921279, 27.755715], [2.902232, 2.941652, 35.791223], [2.900079, 2.962025, 43.826731], [2.92849, 5.679753, 25.757083], [2.926337, 5.700126, 33.792591], [2.924184, 5.720499, 41.828099], [5.773139, 2.783782, 25.759476], [5.770986, 2.804155, 33.794984], [5.768833, 2.824528, 41.830492], [2.882433, 0.142433, 21.718839], [2.88028, 0.162806, 29.754347], [2.878127, 0.183179, 37.789855], [2.875974, 0.203552, 45.825363], [0.035632, 3.058777, 29.751955], [0.033479, 3.07915, 37.787463], [0.031326, 3.099523, 45.822971]]}, "structure_after_relaxing_A": {"symbols": ["O", "O", "O", "O", "O", "O", "O", "O", "O", "O", "O", "O", "O", "O", "O", "O", "O", "O", "O", "O", "O", "O", "O", "O", "O", "O", "O", "O", "O", "O", "O", "O", "O", "Ta", "Ta", "Ta", "Ta", "Ta", "Ta", "Ta", "Ta", "Ta", "Ta", "Ta", "K", "K", "K", "K", "K", "K", "K", "K", "K", "K", "K", "O", "O", "O", "O", "O", "O", "O", "O", "O", "O", "O", "O", "O", "O", "O", "O", "O", "O", "O", "O", "O", "O", "O", "O", "O", "O", "O", "O", "O", "O", "O", "O", "O", "O", "O", "O", "O", "O", "O", "Hf", "Hf", "Hf", "Sn", "Sn", "Sn", "Sn", "Sn", "Sn", "Sn", "Sn", "Sn", "Sn", "Sr", "Sr", "Sr", "Sr", "Sr", "Sr", "Sr", "Sr", "Sr", "Sr", "Sr", "Sr", "Sr"], "cell": [[5.812, 0.0, 0.0], [0.0, 5.812, 0.0], [-0.006997, 0.066212, 47.844485]], "positions": [[1.417111, 1.418913, -0.212404], [1.453119, 1.452881, 7.901651], [1.429379, 1.421132, 15.793322], [4.359119, 1.453119, 7.901319], [4.336837, 1.485087, 15.812595], [1.422327, 4.404163, -0.22661], [1.452881, 4.358881, 7.901651], [1.430504, 4.389271, 15.791321], [4.358881, 4.359119, 7.901319], [4.336063, 4.326376, 15.811054], [0.055694, 5.806468, 1.964771], [-0.00012, 5.812079, 9.876856], [-0.010962, 5.807393, 17.772725], [2.806128, 2.911375, 2.017183], [2.90612, 2.906079, 9.876856], [2.823105, 2.908551, 17.766379], [1.427642, 1.419953, 3.980474], [1.453119, 1.452881, 11.852062], [1.465651, 1.396462, 19.825398], [4.341302, 1.482829, 3.935062], [4.359119, 1.453119, 11.852393], [4.336603, 1.468176, 19.683599], [1.429058, 4.396766, 3.984479], [1.452881, 4.358881, 11.852062], [1.46416, 4.413803, 19.830322], [4.342206, 4.332794, 3.93807], [4.358881, 4.359119, 11.852393], [4.329189, 4.3508, 19.697412], [-0.033151, 5.813722, 5.931681], [0.00012, 5.811921, 13.827599], [2.893898, 2.906193, 5.9286], [2.90588, 2.905921, 13.827599], [3.030501, 2.876623, 21.667209], [-0.032613, 0.017678, 0.004044], [0.0, 5.812, 7.901485], [0.169872, 5.81273, 15.798865], [2.906, 2.906, 7.901485], [3.070795, 2.907738, 15.802382], [0.171344, 5.813496, 3.964343], [0.0, 5.812, 11.852228], [0.153191, 5.814275, 19.750371], [3.073394, 2.908257, 3.942389], [2.906, 2.906, 11.852228], [3.085216, 2.909354, 19.742297], [2.950911, 5.816944, 1.986216], [2.906164, 5.812229, 9.876856], [2.995884, 5.813263, 17.746681], [0.053349, 2.914931, 1.98206], [-0.000164, 2.906229, 9.876856], [0.100403, 2.906856, 17.766744], [2.955218, 5.812811, 5.942377], [2.905836, 5.811771, 13.827599], [0.043495, 2.906358, 5.943456], [0.000164, 2.905771, 13.827599], [0.063264, 2.916515, 21.762357], [1.455697, 1.47566, 23.584509], [1.313102, 1.624741, 31.499442], [1.307854, 1.647631, 39.546952], [4.285785, 1.367162, 23.925895], [4.207455, 1.33914, 32.053129], [4.201037, 1.355605, 40.093401], [4.408738, 1.428307, 0.026245], [1.607971, 4.478333, 23.538052], [1.599163, 4.523792, 31.493809], [1.600316, 4.54677, 39.537601], [4.430333, 4.292426, 23.942025], [4.493516, 4.238191, 32.047496], [4.494814, 4.253779, 40.086363], [4.394952, 4.401844, 0.005615], [0.343445, 0.042372, 25.766633], [0.382811, 0.096554, 33.797627], [0.357735, 0.107762, 41.836899], [2.521906, 3.000237, 25.764966], [2.481175, 3.028131, 33.788712], [2.500595, 3.049355, 41.828433], [1.29285, 1.629865, 28.033405], [1.295033, 1.645028, 36.087507], [1.246793, 1.701911, 44.086289], [4.19634, 1.308262, 27.451867], [4.196614, 1.334737, 35.485055], [4.166566, 1.323154, 43.586861], [1.61818, 4.535574, 28.059373], [1.607851, 4.548567, 36.097391], [1.637313, 4.603359, 44.108175], [4.53029, 4.202849, 27.474159], [4.509432, 4.238277, 35.49494], [4.531453, 4.231728, 43.610866], [5.584992, 5.813645, 21.647115], [5.425491, 5.770345, 29.753188], [5.421654, 5.786751, 37.784819], [5.539916, 5.856484, 45.852131], [3.324089, 2.830089, 29.761556], [3.323289, 2.855173, 37.793734], [3.208461, 2.894397, 45.840568], [0.052701, 5.798607, 23.746383], [-0.002691, 5.837466, 31.773469], [-0.00792, 5.857027, 39.809104], [2.910897, 2.901383, 23.749535], [2.903309, 2.931466, 31.773469], [2.903279, 2.951516, 39.808613], [2.90729, 2.923528, 0.004221], [-0.005407, 5.827132, 27.760559], [-0.003768, 5.847652, 35.791223], [0.007896, 5.862628, 43.834231], [2.913194, 2.925936, 27.759993], [2.902232, 2.941652, 35.791223], [2.879128, 2.954881, 43.833293], [2.922146, 5.713173, 25.724183], [2.926337, 5.700126, 33.792591], [2.920214, 5.717869, 41.841254], [5.789662, 2.804758, 25.735873], [5.770986, 2.804155, 33.794984], [5.769831, 2.822931, 41.848711], [2.989116, 0.037769, 21.800931], [2.879715, 0.165752, 29.749392], [2.878127, 0.183179, 37.789855], [2.904738, 0.140304, 45.8767], [0.037569, 3.058637, 29.742709], [0.033479, 3.07915, 37.787463], [-0.02181, 3.036551, 45.877667]]}}, "run_times": ["r²SCAN relaxation of a strained layer in the DFT code, 4 runs (20 atoms): 38 to 101 s each on 16 vCPUs (Intel Xeon).", "r²SCAN bands and permittivity of a strained layer in the DFT code, 2 runs (20 atoms): 97 to 332 s each on 16 vCPUs (AMD EPYC, Intel Xeon).", "r²SCAN, HSE06, dielectric-dependent hybrid and spin–orbit levels of a strained layer in the DFT code, 2 runs (20 atoms): 198 to 316 s each on 16 vCPUs (Intel Xeon).", "r²SCAN relaxation of the superlattice (120 atoms): 276 s on 16 vCPUs (Intel Xeon)."]}